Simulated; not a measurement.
{"material": "amorphous SiO₂/largely crystalline HfO₂ with an oxide layer of 75% Nb and 25% Y", "family": "dipole layers between amorphous silica and largely crystalline hafnia", "design": {"dopant": "Y", "codopant": "Nb", "share": 75}, "added_cations_1e14_per_cm2": {"Nb": 5.44, "Y": 1.81}, "method": "Learned potentials made this structure. NEP89 quenched the two films, and PET-MAD relaxed them, and then, with every mass set to 25 u, melted the middle of the stack at 5000 K, held it at 3200 K for 4.5 ps, cooled it to 1400 K in 9 ps and then to 100 K, and relaxed it. r²SCAN at 500 eV (PAW, Γ point, dipole correction) then relaxed it for up to 12 steps, towards 0.12 eV/Å. Atoms tagged 0 stayed where the potentials put them, and those tagged 2 moved as one body. The undoped stacks' and crystalline oxides' values were calculated beforehand in the DFT code, with the same PAW files. A threshold shift is the vacuum step of a blank, which is the same stack with a layer of HfO₂, less this stack's.", "check_against_measurements": "This method missed its check: for six elements, differences between mean shifts were 0.32 V off, where 0.25 was allowed and predicting no change gives 0.44. That supports a large change's direction, and not its size. The other quantities are unchecked. No measured shift was compared for Nb. Measured with Y alone, in other stacks: −0.14 V for 0.1 nm of its oxide, and −0.22 V for 0.7 nm (Zheng et al., IEEE Transactions on Electron Devices, 2022).", "limits": "There is no silicon channel, gate metal or fixed charge, and the layer was put at the interface by hand. The potentials have no explicit long-range electrostatics. PET-MAD's energies favour large dipoles more than r²SCAN's do, so it probably exaggerates differences between layers. The slab's free faces can set its gap. The melt's height is fixed by an assumed volume for each oxide, which the added thickness mostly repeats.", "note": "This is one small glass. Its step scatters from glass to glass by 0.6 to 1.2 V, depending on the layer, so only the mean of many is a prediction. A state's shares are as the DFT code divides it among the atoms, and another division would give other shares.", "zero_of_the_shifts": "The blank only adds HfO₂ to HfO₂, which should shift nothing, yet its vacuum step lies 0.26 ± 0.05 V from that of the stack with no layer, for an unknown cause. So the zero of these shifts is unsure by about that much, and those from the blank were mostly more negative than the measured ones. This layer's mean shift is negative from the blank and positive from the stack with no layer, so the calculation doesn't show which way it moves a threshold.", "threshold_shift_of_all_cells_V": {"mean": -0.268, "standard_error": 0.062, "cells": 126, "mean_from_the_stack_with_no_layer": 0.007}, "r2SCAN": {"vacuum_step_hafnia_less_silica_eV": -1.573, "slab_gap_eV": 3.805, "highest_filled_state_shares": {"O": 0.95, "Si": 0.0, "Hf": 0.05, "Nb": 0.0, "Y": 0.0}, "lowest_empty_state_shares": {"O": 0.33, "Si": 0.0, "Hf": 0.09, "Nb": 0.57, "Y": 0.01}, "threshold_shift_V": 0.688, "largest_force_left_eV_per_angstrom": 0.111, "dopants": {"Nb": {"effective_coordination_number": 4.11, "oxygen_bond_angstrom": 1.874, "share_of_its_oxygens_on_Si": 0.24, "share_of_its_oxygens_on_Hf": 0.56}, "Y": {"effective_coordination_number": 5.0, "oxygen_bond_angstrom": 2.247, "share_of_its_oxygens_on_Si": 0.1, "share_of_its_oxygens_on_Hf": 0.6}}, "Si_O_Si_bridges": 44, "oxygens_on_one_Si": 8, "O_O_bonds": 0}, "structure_from_the_learned_potentials": {"cell_angstrom": [10.5, 10.5, 30.0], "elements": "O Si O O O O Si O O O Si O O Si O O Si Si Si O O Si O O O Si Si O Si O O O Si O O Si Si O O Si O Si O Si O O O O Si Si O O Si O O Si O O Si O O O O O O O Si O O O Si O O O Hf O O O O O Hf O O Hf O O Hf O O O Hf O O O Hf O O O Hf O Hf O O O O O O O O O O O Hf O O Hf Hf Hf O O Hf O O Hf Hf Hf Hf Hf Hf Hf O O O Hf Hf Hf O O O O O O Hf O Nb O O Y Y O O O O O O O Nb O Nb O O O O Nb O O O Nb Nb O", "tags": "01001000101100110111010010110011010010011000100000010010000101110110111111221222111211221221211221211122211212222211212222212122211111112111121211111111111111111111111111", "positions_angstrom": [[7.891, 5.193, 6.524], [9.257, 1.776, 10.527], [6.822, 0.282, 8.254], [1.609, 0.13, 8.205], [1.558, 1.898, 10.509], [0.536, 1.276, 6.083], [8.693, 3.921, 7.188], [8.406, 7.182, 8.225], [2.934, 0.075, 11.356], [0.491, 7.145, 8.118], [8.818, 4.642, 10.302], [7.732, 1.848, 10.05], [2.058, 3.404, 5.574], [9.74, 7.282, 9.164], [9.66, 6.076, 10.323], [7.269, 9.169, 10.13], [4.563, 2.6, 8.463], [3.645, 7.341, 15.836], [1.847, 5.803, 11.592], [7.324, 5.013, 10.729], [5.439, 8.671, 7.957], [8.673, 9.395, 10.915], [3.94, 5.146, 5.436], [1.858, 6.798, 5.845], [2.168, 5.822, 9.999], [4.308, 0.776, 6.134], [5.811, 5.251, 11.224], [8.659, 8.55, 12.317], [6.03, 9.64, 9.108], [7.02, 7.79, 6.051], [4.25, 8.624, 12.386], [3.125, 2.447, 12.58], [7.302, 1.797, 8.52], [9.807, 8.679, 9.968], [4.41, 7.724, 5.69], [0.564, 7.515, 6.521], [4.423, 7.087, 12.859], [9.622, 7.086, 5.894], [4.414, 2.258, 5.385], [3.032, 1.716, 11.169], [9.215, 0.378, 11.391], [1.221, 1.483, 9.007], [6.127, 2.892, 8.56], [3.434, 6.524, 6.171], [5.329, 3.936, 12.023], [3.928, 3.719, 7.508], [5.436, 10.142, 5.777], [4.317, 1.161, 7.726], [8.194, 6.815, 6.645], [3.628, 3.622, 5.919], [8.135, 2.38, 7.236], [2.302, 8.194, 15.714], [0.884, 2.815, 6.503], [3.536, 6.479, 7.781], [10.087, 1.426, 9.18], [1.424, 10.497, 6.583], [8.848, 4.271, 8.749], [2.868, 0.084, 5.846], [5.616, 8.594, 6.341], [9.455, 3.323, 11.091], [0.703, 9.109, 6.264], [5.813, 6.53, 12.249], [1.244, 4.397, 12.061], [4.959, 10.107, 10.159], [10.112, 3.799, 6.415], [3.971, 2.34, 9.964], [3.53, 6.52, 9.404], [1.507, 2.741, 8.02], [4.854, 5.717, 9.952], [7.413, 8.966, 17.874], [3.83, 9.295, 10.977], [3.412, 8.064, 9.985], [10.012, 5.702, 17.078], [8.081, 3.554, 15.88], [10.146, 0.675, 23.085], [8.399, 10.059, 22.798], [10.449, 0.738, 20.88], [6.647, 9.737, 24.61], [8.398, 7.335, 22.606], [8.394, 2.086, 22.599], [10.0, 5.156, 19.043], [1.412, 0.911, 18.862], [6.584, 6.252, 20.995], [4.896, 8.589, 24.187], [10.188, 6.29, 20.839], [5.793, 4.592, 14.677], [1.395, 8.591, 24.191], [1.395, 4.812, 22.801], [6.344, 0.892, 20.916], [4.896, 10.06, 22.796], [8.395, 3.336, 24.185], [6.257, 3.666, 20.729], [8.396, 4.81, 22.799], [3.27, 6.115, 12.28], [8.311, 7.555, 20.586], [3.147, 2.044, 24.554], [3.15, 7.295, 24.563], [8.223, 3.806, 18.626], [6.646, 5.924, 23.09], [3.124, 0.917, 20.929], [6.517, 10.463, 19.173], [0.002, 9.825, 17.266], [4.894, 4.812, 22.799], [6.643, 7.296, 24.558], [6.645, 2.044, 24.552], [3.314, 6.23, 20.813], [4.907, 9.109, 18.952], [4.892, 7.336, 22.603], [3.194, 8.751, 20.8], [4.894, 2.086, 22.599], [10.142, 2.043, 24.557], [1.395, 10.061, 22.798], [3.145, 0.675, 23.084], [1.392, 7.338, 22.608], [4.918, 8.232, 16.416], [6.591, 4.893, 19.325], [8.397, 8.588, 24.189], [3.164, 4.632, 18.231], [3.144, 9.737, 24.611], [1.392, 2.088, 22.601], [4.894, 3.336, 24.184], [10.148, 9.735, 24.614], [10.143, 7.293, 24.567], [1.683, 7.336, 20.415], [10.145, 5.926, 23.092], [1.408, 2.199, 20.509], [1.394, 3.339, 24.187], [6.648, 0.673, 23.083], [3.144, 5.927, 23.091], [8.914, 5.332, 15.413], [1.762, 8.618, 18.801], [4.766, 1.155, 18.959], [9.964, 1.964, 17.119], [4.563, 1.94, 16.978], [4.937, 7.683, 20.519], [4.821, 2.368, 20.581], [6.645, 4.485, 24.612], [6.784, 8.808, 20.544], [0.126, 4.433, 14.667], [0.194, 3.5, 19.751], [3.365, 6.082, 16.844], [10.145, 4.484, 24.615], [3.156, 10.132, 19.193], [3.144, 4.485, 24.614], [1.45, 3.483, 13.773], [2.992, 4.208, 14.507], [4.292, 6.938, 14.427], [0.702, 7.708, 16.951], [1.356, 1.07, 16.469], [4.844, 2.022, 15.018], [2.774, 3.045, 17.153], [7.366, 6.492, 16.262], [3.067, 3.421, 20.021], [0.858, 6.981, 12.202], [1.443, 5.918, 18.857], [9.798, 8.751, 19.885], [6.375, 7.58, 17.343], [6.62, 1.351, 17.31], [10.123, 10.411, 19.081], [5.099, 3.865, 18.216], [9.939, 7.366, 14.91], [5.432, 6.554, 18.746], [3.343, 0.355, 17.09], [4.71, 3.536, 13.849], [8.472, 0.74, 18.944], [1.12, 1.807, 14.449], [8.194, 6.295, 19.04], [9.702, 7.183, 13.088], [8.233, 2.423, 17.323], [8.664, 5.729, 13.341]]}, "structure_after_r2SCAN": {"cell_angstrom": [10.5, 10.5, 30.0], "elements": "O Si O O O O Si O O O Si O O Si O O Si Si Si O O Si O O O Si Si O Si O O O Si O O Si Si O O Si O Si O Si O O O O Si Si O O Si O O Si O O Si O O O O O O O Si O O O Si O O O Hf O O O O O Hf O O Hf O O Hf O O O Hf O O O Hf O O O Hf O Hf O O O O O O O O O O O Hf O O Hf Hf Hf O O Hf O O Hf Hf Hf Hf Hf Hf Hf O O O Hf Hf Hf O O O O O O Hf O Nb O O Y Y O O O O O O O Nb O Nb O O O O Nb O O O Nb Nb O", "tags": "01001000101100110111010010110011010010011000100000010010000101110110111111221222111211221221211221211122211212222211212222212122211111112111121211111111111111111111111111", "positions_angstrom": [[7.891, 5.193, 6.524], [9.264, 1.781, 10.527], [6.822, 0.282, 8.254], [1.609, 0.13, 8.205], [1.583, 1.886, 10.513], [0.536, 1.276, 6.083], [8.693, 3.921, 7.188], [8.406, 7.182, 8.225], [2.946, 0.071, 11.371], [0.491, 7.145, 8.118], [8.893, 4.646, 10.293], [7.742, 1.873, 10.047], [2.058, 3.404, 5.574], [9.74, 7.282, 9.164], [9.736, 6.068, 10.298], [7.259, 9.172, 10.16], [4.563, 2.6, 8.463], [4.107, 7.364, 15.844], [1.945, 5.833, 11.623], [7.412, 5.034, 10.728], [5.439, 8.671, 7.957], [8.674, 9.393, 10.933], [3.94, 5.146, 5.436], [1.858, 6.798, 5.845], [2.245, 5.816, 10.03], [4.308, 0.776, 6.134], [5.891, 5.288, 11.156], [8.721, 8.575, 12.356], [6.03, 9.64, 9.108], [7.02, 7.79, 6.051], [4.326, 8.669, 12.391], [3.248, 2.444, 12.57], [7.302, 1.797, 8.52], [9.792, 8.684, 9.964], [4.41, 7.724, 5.69], [0.564, 7.515, 6.521], [4.558, 7.131, 12.83], [9.622, 7.086, 5.894], [4.414, 2.258, 5.385], [3.062, 1.711, 11.166], [9.213, 0.386, 11.391], [1.221, 1.483, 9.007], [6.127, 2.892, 8.56], [3.434, 6.524, 6.171], [5.408, 3.977, 11.967], [3.928, 3.719, 7.508], [5.436, 10.142, 5.777], [4.317, 1.161, 7.726], [8.194, 6.815, 6.645], [3.628, 3.622, 5.919], [8.135, 2.38, 7.236], [2.747, 8.198, 15.787], [0.884, 2.815, 6.503], [3.536, 6.479, 7.781], [10.091, 1.426, 9.181], [1.424, 10.497, 6.583], [8.848, 4.271, 8.749], [2.868, 0.084, 5.846], [5.616, 8.594, 6.341], [9.508, 3.322, 11.084], [0.703, 9.109, 6.264], [5.907, 6.592, 12.133], [1.387, 4.417, 12.12], [4.962, 10.138, 10.148], [10.112, 3.799, 6.415], [3.984, 2.347, 9.963], [3.577, 6.523, 9.395], [1.507, 2.741, 8.02], [4.919, 5.72, 9.894], [7.912, 9.047, 17.822], [3.86, 9.308, 10.982], [3.469, 8.06, 9.999], [10.535, 5.816, 17.154], [8.598, 3.611, 15.947], [10.762, 0.749, 23.141], [9.014, 10.133, 22.854], [11.041, 0.806, 20.935], [7.262, 9.811, 24.666], [9.013, 7.409, 22.662], [9.01, 2.159, 22.655], [10.603, 5.214, 19.106], [2.012, 0.986, 18.927], [7.183, 6.319, 21.052], [5.511, 8.663, 24.244], [10.816, 6.385, 20.886], [6.184, 4.578, 14.585], [2.011, 8.665, 24.247], [2.011, 4.886, 22.857], [6.934, 0.938, 20.948], [5.511, 10.134, 22.852], [9.011, 3.41, 24.241], [6.817, 3.739, 20.743], [9.012, 4.884, 22.855], [3.352, 6.182, 12.33], [8.906, 7.609, 20.645], [3.763, 2.118, 24.611], [3.766, 7.369, 24.619], [8.8, 3.856, 18.695], [7.262, 5.998, 23.146], [3.729, 0.966, 20.984], [7.092, 10.523, 19.187], [0.559, 9.972, 17.314], [5.509, 4.886, 22.856], [7.258, 7.37, 24.614], [7.261, 2.118, 24.609], [3.924, 6.284, 20.892], [5.484, 9.139, 18.945], [5.508, 7.41, 22.659], [3.797, 8.804, 20.825], [5.509, 2.16, 22.655], [10.758, 2.117, 24.614], [2.011, 10.135, 22.854], [3.761, 0.749, 23.14], [2.008, 7.412, 22.665], [5.384, 8.294, 16.341], [7.17, 4.964, 19.349], [9.013, 8.662, 24.245], [3.756, 4.664, 18.253], [3.76, 9.811, 24.667], [2.008, 2.162, 22.657], [5.51, 3.41, 24.241], [10.763, 9.809, 24.67], [10.759, 7.367, 24.623], [2.296, 7.364, 20.459], [10.761, 6.0, 23.149], [2.028, 2.273, 20.565], [2.01, 3.412, 24.243], [7.263, 0.747, 23.139], [3.76, 6.0, 23.148], [9.382, 5.414, 15.524], [2.297, 8.678, 18.863], [5.345, 1.2, 18.991], [10.57, 2.107, 17.269], [5.135, 1.981, 16.997], [5.54, 7.751, 20.583], [5.424, 2.397, 20.632], [7.261, 4.558, 24.669], [7.377, 8.862, 20.539], [0.556, 4.569, 14.745], [0.78, 3.56, 19.849], [3.963, 6.105, 16.865], [10.761, 4.558, 24.671], [3.725, 10.18, 19.221], [3.759, 4.558, 24.671], [1.798, 3.535, 13.814], [3.378, 4.228, 14.522], [4.632, 6.939, 14.396], [1.124, 7.848, 17.009], [1.919, 1.167, 16.528], [5.241, 2.028, 15.02], [3.34, 3.081, 17.189], [7.773, 6.477, 16.444], [3.673, 3.465, 20.052], [0.944, 7.027, 12.175], [2.052, 5.944, 18.913], [10.306, 8.846, 19.859], [6.783, 7.694, 17.391], [7.185, 1.419, 17.326], [10.692, 10.526, 19.142], [5.69, 3.931, 18.204], [10.263, 7.523, 14.966], [5.966, 6.608, 18.827], [3.905, 0.401, 17.143], [5.051, 3.535, 13.838], [9.026, 0.832, 18.982], [1.426, 1.902, 14.555], [8.809, 6.322, 19.144], [9.872, 7.308, 13.171], [8.81, 2.489, 17.393], [8.94, 5.805, 13.487]]}, "run_times": ["melt and quench of 2 cells with the learned potential PET-MAD, 64 runs (170 atoms): 3,307 to 7,091 s each on 4 vCPUs (AMD EPYC, Intel Xeon).", "r²SCAN relaxation, 127 runs (170 atoms): 112 to 1,051 s each on 16 vCPUs (AMD EPYC, Intel Xeon).", "HSE06 single point, 4 runs (170 atoms): 429 to 949 s each on 16 vCPUs (AMD EPYC, Intel Xeon)."]}